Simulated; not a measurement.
{"formula": "C14H14Br2O2Se", "space_group": "P-1", "property": "spin–orbit splittings at the band edges", "method": {"name": "r²SCAN with spin–orbit coupling", "program": "dft", "known_error": "In our tests on 11 semiconductors with no atom heavier than tellurium, r²SCAN's split-off energies were typically 5% under the measured ones (in Carrier and Wei, arXiv:cond-mat/0403409), while its gaps are usually too narrow, and its spin splittings have had only one test against measurement (Sakano et al., arXiv:1205.3005)."}, "notes": ["The bands, and so the gap, were made self-consistent with spin–orbit coupling, with no atom moved.", "The crystal has an inversion, which with time reversal keeps every level twofold, so no band's spins are split.", "Coordinates of k are in the reciprocal axes of the conventional cell.", "The remaining notes are on the crystal's structure and ground state.", "In a crystal of molecules, the gap in r²SCAN+rVV10 was typically 35 to 45% narrower than by G₀W₀ in our tests."], "structure": {"cell": {"a": 7.676, "b": 8.589, "c": 11.505, "alpha": 85.06, "beta": 87.19, "gamma": 75.33}, "sites": [["C", "2i", 0.0334, 0.0469, 0.3339], ["C", "2i", 0.0445, 0.6633, 0.7046], ["C", "2i", 0.0836, 0.1906, 0.3008], ["C", "2i", 0.1119, 0.763, 0.3624], ["C", "2i", 0.1459, 0.9491, 0.6346], ["C", "2i", 0.1825, 0.273, 0.9784], ["C", "2i", 0.2242, 0.6621, 0.679], ["C", "2i", 0.2361, 0.8409, 0.036], ["C", "2i", 0.2296, 0.3829, 0.8959], ["C", "2i", 0.2403, 0.1069, 0.9648], ["C", "2i", 0.2748, 0.8031, 0.6423], ["C", "2i", 0.332, 0.3267, 0.7978], ["C", "2i", 0.349, 0.0515, 0.8681], ["C", "2i", 0.3941, 0.1624, 0.7846], ["H", "2i", 0.0031, 0.5529, 0.7279], ["H", "2i", 0.009, 0.7519, 0.3032], ["H", "2i", 0.0597, 0.7571, 0.4521], ["H", "2i", 0.1037, 0.3126, 0.0559], ["H", "2i", 0.1867, 0.0581, 0.6055], ["H", "2i", 0.1765, 0.7856, 0.1109], ["H", "2i", 0.1829, 0.8149, 0.9553], ["H", "2i", 0.2235, 0.1865, 0.2788], ["H", "2i", 0.1906, 0.5105, 0.9093], ["H", "2i", 0.2315, 0.6653, 0.3526], ["H", "2i", 0.3822, 0.7941, 0.0354], ["H", "2i", 0.3981, 0.9238, 0.857], ["H", "2i", 0.4143, 0.7999, 0.6198], ["H", "2i", 0.4779, 0.1198, 0.7094], ["O", "2i", 0.1655, 0.9096, 0.3334], ["O", "2i", 0.1858, 0.0105, 0.0492], ["Se", "2i", 0.4151, 0.4684, 0.6825], ["Br", "2i", 0.2802, 0.3573, 0.5121], ["Br", "2i", 0.4129, 0.4269, 0.1639]], "relaxed_in": "r²SCAN+rVV10", "starting_structure": "a measured one from the Crystallography Open Database"}, "values": {"r²SCAN_gap_without_the_coupling_eV": 2.33, "r²SCAN_gap_with_the_coupling_eV": 2.31, "valence_top_at": "zone-boundary point k = (0.5, 0.5, 0.5)", "conduction_bottom_at": "zone-boundary point k = (0.5, 0.5, 0.5)", "valence_spin_splitting_meV": 0, "valence_spin_splitting_coefficient_α_eV_Å": 0, "conduction_spin_splitting_meV": 0, "conduction_spin_splitting_coefficient_α_eV_Å": 0}, "ground_state": {"method": "r²SCAN+rVV10", "program": "dft", "energy_above_hull_meV_per_atom": 213, "magnetic_order": "none"}, "notes_on_the_results": {"notes": ["Without the coupling, neither edge is a threefold level that lies clear of the other bands, so no split-off energy is given.", "The remaining notes are on the crystal's structure and ground state.", "Its volume ends 5% smaller than in the measured structure from which it began. The calculation leaves out thermal and zero-point expansion."]}, "run_times": {"this_property": ["r²SCAN single point, 2 runs (66 atoms): 11 s (12 k-points) and 47 s (60 k-points) on 16 vCPUs (Intel Xeon).", "r²SCAN single point with band energies, 2 runs (66 atoms, 12 k-points): 27 s (bands at 95 k-points) and 38 s (bands at 24 k-points) on 16 vCPUs (Intel Xeon).", "r²SCAN+SOC single point with band energies (66 atoms, 12 k-points, with a search for the band edges over many further k-points): 47 s on 16 vCPUs (Intel Xeon).", "Together these used 45 vCPU-minutes."]}}